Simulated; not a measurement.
{"formula": "LaAuSb2", "space_group": "P4/nmm", "property": "the elastic constants, and the bulk, shear and Young's moduli, in HSE06+D3", "method": {"name": "small strains in HSE06, starting from the crystal as relaxed in HSE06+D3", "program": "dft", "run_in": "HSE06+D3", "as_run": ["The DFT code strained the relaxed crystal in HSE06+D3. Its stresses are corrected for a coarse k-mesh by runs of r²SCAN+rVV10. r²SCAN+rVV10 has next to no gap there, so a second coarse mesh checks that correction."], "in_general": "The crystal is relaxed in HSE06, with D3 dispersion if its ground state is in HSE06+D3 or has layers, chains or molecules, and strained slightly along each independent direction, in its magnetic order. Each cell's atoms are relaxed on a coarse k-mesh, and r²SCAN's change of stress on a fine one corrects for that, except in magnetic, correlated or nearly gapless insulators. The moduli are Hill's means at 0 K. The DFT code relaxes the crystal and each strained cell's atoms, and gives the stresses. Our own scripts combine them and fit the constants.", "caveats": ["Those differ slightly, which adds to the error of any difference between the runs, and can by itself fail a check."]}, "notes": ["The DFT code strained the relaxed crystal in HSE06+D3. Its stresses are corrected for a coarse k-mesh by runs of r²SCAN+rVV10. r²SCAN+rVV10 has next to no gap there, so a second coarse mesh checks that correction."], "structure": {"origin_choice": 2, "cell": {"a": 4.342, "c": 10.388}, "sites": [["La", "2c", 0.25, 0.25, 0.2544], ["Au", "2a", 0.75, 0.25, 0], ["Sb", "2b", 0.75, 0.25, 0.5], ["Sb", "2c", 0.25, 0.25, 0.8265]], "relaxed_in": "HSE06+D3", "starting_structure": "a measured one from the Crystallography Open Database"}, "values": {"bulk_modulus_in_HSE06+D3_in_GPa": 85, "shear_modulus_in_HSE06+D3_in_GPa": 46, "Young's_modulus_in_HSE06+D3_in_GPa": 116}, "notes_on_the_results": {"notes": ["Elastic constants in GPa (atoms relaxed under strains of about 2%, x along a and y in the plane of a and b): C₁₁ = 151, C₁₂ = 66.0, C₁₃ = 57.4, C₃₃ = 112, C₄₄ = 45.2, C₆₆ = 65.8.", "A polycrystal, by Hill's mean: bulk modulus 85.1 GPa, shear modulus 45.7 GPa, Young's modulus 116 GPa, Poisson's ratio 0.27.", "With 147 k-points on the coarse mesh in place of 64, the bulk and shear moduli are 85.0 and 44.7 GPa, and single strains' stiffnesses move by up to 6%.", "Held at HSE06+D3's lattice and not its own, and with its atoms relaxed, r²SCAN+rVV10 gives a bulk modulus of 97.4 GPa and a shear modulus of 41.2 GPa."], "on_the_method": {"caveats": ["With 147 k-points on the coarse mesh in place of 64, the bulk and shear moduli are 85.0 and 44.7 GPa, and single strains' stiffnesses move by up to 6%."]}}, "run_times": {"this_calculation": ["r²SCAN+rVV10 relaxation in a fixed cell for the elastic constants, 5 runs (8 atoms, 1,792 k-points): from 43 s (4 steps) to 2.3 min (6 steps) on 16 vCPUs (AMD EPYC), summing to 7.5 min.", "HSE06+D3 relaxation in a fixed cell for the elastic constants, 4 runs (8 atoms, 64 k-points): from 2.1 min (3 steps) to 4.8 min (5 steps) on 16 vCPUs, summing to 15 min.", "r²SCAN+rVV10 single point for the elastic constants, 8 runs (8 atoms): from 9 s (64 k-points) to 18 s (147 k-points) on 4 vCPUs, summing to 1.9 min.", "r²SCAN+rVV10 single point for the elastic constants, 4 runs (8 atoms, 1,792 k-points): 13 to 33 s each on 16 vCPUs, summing to 99 s.", "HSE06+D3 single point for the elastic constants, 4 runs (8 atoms, 147 k-points): 2.0 to 3.9 min each on 16 vCPUs (AMD EPYC), summing to 11 min.", "Together these used 9.4 vCPU-hours."]}}